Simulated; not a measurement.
{"formula": "Re3S4Cl", "space_group": "P2_1/c", "property": "orbital make-up of the electronic states", "method": {"name": "r²SCAN, with Löwdin's projections of the states", "program": "our DFT code", "known_error": "In our tests on 61 crystals, our DFT code and VASP agreed within 0.05 eV on a centre and 1 point on a share nine times in ten, but another choice of orbitals often changes a share by 10 to 60% of itself, and typically moves a centre by 0.1 eV, or by 0.3 for an early metal's d and 0.7 for a metal's p."}, "notes": ["Our DFT code projects the states on free atoms' orbitals, made orthogonal by Löwdin's method, and our own script averages over energy, so counts and shares are approximate.", "A shell's centre is the mean energy of the middle 80% of its filled states, over all its element's atoms, and its marks are the means around their 10% and 90% points. Its count includes its share of the bonds, so a formally empty shell has one too.", "Energies are from the valence-band top, and states are counted down to −12 eV, or −17 for S 3p and Cl 3p. A shell may have gaps between its marks, so its centre is a mean and needn't be a level. Weight in a distant band can pull a mark far out, and the centre too.", "The shares of the highest filled and the lowest empty state are means over any states that are degenerate with them. Those within 0.3 eV can differ, since a flatter band nearby can outweigh that state.", "The rest of the states lies in shells that aren't named, such as most elements' outer s, or in no orbital, as between the atoms. Most metals' empty p shells aren't projected on, so their neighbours' counts and shares take in part of that weight.", "These states are calculated without spin–orbit coupling, which would split Re 5d.", "The remaining notes are on the crystal's structure and ground state.", "The gap in r²SCAN is typically 20 to 30% too narrow, by our tests."], "caution": "The crystal's structure or ground state is in some doubt; see the notes after the results.", "structure": {"cell": {"a": 6.412, "b": 11.429, "c": 11.141, "beta": 113.22}, "sites": [["Re", "4e", 0.0285, 0.0712, 0.1534], ["Re", "4e", 0.0301, 0.1438, 0.9346], ["Re", "4e", 0.3062, 0.5202, 0.5633], ["S", "4e", 0.2315, 0.716, 0.4793], ["S", "4e", 0.2746, 0.0525, 0.8437], ["S", "4e", 0.2839, 0.5854, 0.7611], ["S", "4e", 0.3391, 0.1776, 0.1413], ["Cl", "4e", 0.0824, 0.1547, 0.3685]], "relaxed_in": "r²SCAN", "starting_structure": "a calculated one from the Materials Project"}, "values": {"filled_shells": {"Re 5d": {"electrons_per_atom": 5.5, "centre_eV": -3.06, "lower_mark_eV": -5.9, "upper_mark_eV": -0.5}, "S 3p": {"electrons_per_atom": 4.4, "centre_eV": -3.02, "lower_mark_eV": -5.7, "upper_mark_eV": -0.7}, "Cl 3p": {"electrons_per_atom": 5.4, "centre_eV": -3.43, "lower_mark_eV": -5.5, "upper_mark_eV": -1.1}}, "shares_within_0.3_eV_of_the_valence_band_top_percent": {"Re 5d": 61, "S 3p": 33, "Cl 3p": 2, "the rest": 5}, "shares_within_0.3_eV_of_the_conduction_band_bottom_percent": {"Re 5d": 72, "S 3p": 17, "Cl 3p": 3, "the rest": 9}, "shares_of_the_highest_filled_state_percent": {"Re 5d": 68, "S 3p": 27, "Cl 3p": 1, "the rest": 4}, "shares_of_the_lowest_empty_state_percent": {"Re 5d": 82, "S 3p": 9, "Cl 3p": 1, "the rest": 9}}, "ground_state": {"method": "r²SCAN", "program": "our DFT code", "energy_above_hull_meV_per_atom": 0, "magnetic_order": "none"}, "notes_on_the_results": {"notes": ["The remaining notes are on the crystal's structure and ground state.", "Learned potentials relaxed some other structures of this formula and put them higher, and DFT didn't calculate them, so one may still be lower."]}, "run_times": {"this_property": ["Our DFT code, r²SCAN single point with density of states (32 atoms, 36 k-points, 270-point k-mesh for the density of states): 2.1 min on 16 vCPUs (AMD EPYC)."]}}